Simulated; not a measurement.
{"formula": "V2PtGe", "space_group": "P4/mmm", "property": "orbital make-up of the electronic states", "method": {"name": "r²SCAN, with Löwdin's projections of the states", "program": "our DFT code", "known_error": "In our tests on 61 crystals, our DFT code and VASP agreed within 0.05 eV on a centre and 1 point on a share nine times in ten, but another choice of orbitals often changes a share by 10 to 60% of itself, and typically moves a centre by 0.1 eV, or by 0.3 for an early metal's d and 0.7 for a metal's p."}, "notes": ["Our DFT code projects the states on free atoms' orbitals, made orthogonal by Löwdin's method, and our own script averages over energy, so counts and shares are approximate.", "A shell's centre is the mean energy of the middle 80% of its filled states, over all its element's atoms, and its marks are the means around their 10% and 90% points. Its count includes its share of the bonds, so a formally empty shell has one too.", "Energies are from the Fermi level, and states are counted down to −12 eV, or −17 for V 3d, Ge 4s and Ge 4p. A shell may have gaps between its marks, so its centre is a mean and needn't be a level. Weight in a distant band can pull a mark far out, and the centre too.", "Densities of states are of both spins, and are converged to about 5%, except beside narrow peaks and in dips. Those at the Fermi level are averaged over about 0.1 eV, so beside a steep edge they take in its tail.", "The rest of the states lies in shells that aren't named, such as most elements' outer s, or in no orbital, as between the atoms. Most metals' empty p shells aren't projected on, so their neighbours' counts and shares take in part of that weight.", "These states are calculated without spin–orbit coupling, which would split Pt 5d.", "The remaining notes are on the crystal's structure and ground state.", "r²SCAN can give a metal moments that are too large, or that the real one lacks, and can choose the wrong order."], "values": {"filled_shells": {"V 3d": {"electrons_per_atom": 3.9, "centre_eV": -1.85, "lower_mark_eV": -4.8, "upper_mark_eV": -0.5}, "Pt 5d": {"electrons_per_atom": 8.9, "centre_eV": -4.19, "lower_mark_eV": -5.8, "upper_mark_eV": -1.8}, "Ge 4s": {"electrons_per_atom": 1.4, "centre_eV": -9.83, "lower_mark_eV": -11.3, "upper_mark_eV": -3.9}, "Ge 4p": {"electrons_per_atom": 3.1, "centre_eV": -4.31, "lower_mark_eV": -6.7, "upper_mark_eV": -1.3}}, "states_at_the_fermi_level_per_eV_per_atom": 0.48, "mean_states_per_eV_per_atom_in_ranges_from_the_fermi_level": {"−1.5 to 0 eV": 0.93, "−0.3 to 0 eV": 0.48, "0 to 0.3 eV": 0.36, "0 to 1.5 eV": 0.66}, "shares_at_the_fermi_level_percent": {"V 3d": 69, "Pt 5d": 16, "Ge 4p": 7, "the rest": 7}, "states_at_the_fermi_level_per_eV_per_atom_of_its_element": {"V 3d": 0.67, "Pt 5d": 0.31, "Ge 4s": 0.005, "Ge 4p": 0.13}}, "structure": {"cell": {"a": 3.743, "c": 4.088}, "sites": [["V", "2e", 0, 0.5, 0.5], ["Pt", "1a", 0, 0, 0], ["Ge", "1c", 0.5, 0.5, 0]], "relaxed_in": "r²SCAN", "starting_structure": "a calculated one from the Alexandria database"}, "ground_state": {"method": "r²SCAN", "program": "our DFT code", "energy_above_hull_meV_per_atom": 34, "magnetic_order": "antiferromagnetic"}, "notes_on_the_results": {"notes": ["Within 1.5 eV of the Fermi level the density of states, per eV and atom and averaged over about 0.1 eV, is highest (1.37) at −1.40 eV. It stays above half of that from −2.23 to −0.38 eV, which reaches beyond those 1.5 eV. Within 1.5 eV of the Fermi level it is lowest (0.26) at +0.30 eV."]}, "run_times": {"this_property": ["Our DFT code, r²SCAN single point with density of states (4 atoms, 900 k-points, 5,184-point k-mesh for the density of states, spin-polarised): 24 s on 16 vCPUs (AMD EPYC)."]}}